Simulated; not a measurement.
{"formula": "C21H28N2O6", "space_group": "P1", "property": "band gap", "method": {"name": "HSE06, without phonons or spin–orbit coupling, but for the values that name the coupling", "program": "dft", "known_error": ""}, "notes": ["Coordinates of k are in the reciprocal axes of the conventional cell."], "values": {"band_gap_eV": 3.44, "gap_type": "indirect", "valence_top_at": "zone-boundary point k = (0.5, 0, 0.5)", "conduction_bottom_at": "zone-boundary point k = (0, 0, 0.5)", "least_direct_gap_eV": 3.51, "least_direct_gap_at": "zone-boundary point k = (0.5, 0.5, 0.5)", "band_gap_with_spin_orbit_eV": 3.44}, "structure": {"cell": {"a": 4.659, "b": 9.206, "c": 12.488, "alpha": 70.47, "beta": 79.58, "gamma": 74.14}, "sites": [["C", "1a", 0, 0, 0], ["C", "1a", 0.013, 0.5875, 0.7993], ["C", "1a", 0.0076, 0.0421, 0.2799], ["C", "1a", 0.1101, 0.8121, 0.8493], ["C", "1a", 0.1246, 0.9867, 0.8028], ["C", "1a", 0.215, 0.0364, 0.8943], ["C", "1a", 0.2854, 0.4094, 0.4813], ["C", "1a", 0.3161, 0.5638, 0.4273], ["C", "1a", 0.4141, 0.4181, 0.1478], ["C", "1a", 0.453, 0.6321, 0.4814], ["C", "1a", 0.5135, 0.3899, 0.6346], ["C", "1a", 0.5601, 0.5439, 0.5874], ["C", "1a", 0.647, 0.4339, 0.054], ["C", "1a", 0.7075, 0.6112, 0.6464], ["C", "1a", 0.7973, 0.7882, 0.1482], ["C", "1a", 0.8126, 0.0145, 0.3932], ["C", "1a", 0.8505, 0.5271, 0.7403], ["C", "1a", 0.8944, 1.0019, 0.1902], ["C", "1a", 0.9284, 0.0623, 0.4798], ["C", "1a", 0.9976, 0.7622, 0.7643], ["C", "1a", 1.0033, 0.8241, 0.0386], ["H", "1a", 0.0236, 0.1659, 0.2469], ["H", "1a", 0.1339, 0.7944, 0.6825], ["H", "1a", 0.1576, -0.004, 0.4965], ["H", "1a", 0.1814, 0.3526, 0.4404], ["H", "1a", 0.2366, 0.9701, 0.2915], ["H", "1a", 0.2333, 0.7557, 0.0556], ["H", "1a", 0.2173, 0.2473, 0.9054], ["H", "1a", 0.2309, 0.6289, 0.3453], ["H", "1a", 0.3349, 0.7393, 0.8699], ["H", "1a", 0.3285, 0.1194, 0.6673], ["H", "1a", 0.4414, 0.9661, 0.9147], ["H", "1a", 0.4816, 0.7522, 0.4415], ["H", "1a", 0.5488, 0.4556, 0.9753], ["H", "1a", 0.5792, 0.3179, 0.7185], ["H", "1a", 0.5651, 0.8515, 0.1324], ["H", "1a", 0.5822, 0.0821, 0.379], ["H", "1a", 0.7451, 0.5327, 0.0454], ["H", "1a", 0.7, 0.7372, 0.6094], ["H", "1a", 0.6636, 0.0696, 0.1721], ["H", "1a", 0.7885, 0.0427, 0.5609], ["H", "1a", 0.826, 0.3264, 0.0674], ["H", "1a", 0.7689, 0.8309, 0.7482], ["H", "1a", 0.7705, 0.069, 0.9814], ["H", "1a", 0.811, 0.6615, 0.1863], ["H", "1a", 0.8064, 0.8892, 0.4262], ["H", "1a", 0.8694, 0.4006, 0.7751], ["H", "1a", 0.9299, 0.188, 0.4478], ["H", "1a", 0.8989, 0.0583, 0.7813], ["O", "1a", 0.0877, 0.0404, 0.0879], ["O", "1a", 0.1634, 0.4941, 0.8765], ["O", "1a", 0.2132, 0.1989, 0.8479], ["O", "1a", 0.3323, 0.0057, 0.7046], ["O", "1a", 0.9077, 0.786, 0.9519], ["O", "1a", 0.8976, 0.8389, 0.2287], ["N", "1a", 0.2234, 0.4066, 0.2214], ["N", "1a", 0.3787, 0.324, 0.584]], "relaxed_in": "r²SCAN+rVV10", "starting_structure": "a measured one from the Crystallography Open Database"}, "ground_state": {"method": "r²SCAN+rVV10", "program": "dft", "energy_above_hull_meV_per_atom": 205, "band_gap_eV": 2.73, "magnetic_order": "none"}, "notes_on_the_results": {"notes": ["Spin–orbit coupling doesn't change the gap in r²SCAN on this structure, and so is taken not to change HSE06's.", "The remaining notes are on the crystal's structure and ground state.", "Its volume ends 7% smaller than in the measured structure from which it began. The calculation leaves out thermal and zero-point expansion."]}, "run_times": {"this_property": ["HSE06 single point with band energies (57 atoms, 24 k-points, bands at 6 k-points): 42 s on 32 vCPUs (AMD EPYC).", "r²SCAN single point, 2 runs (57 atoms): 8 s (24 k-points) and 25 s (96 k-points) on 16 vCPUs (AMD EPYC).", "r²SCAN single point with band energies, 3 runs (57 atoms, 24 k-points): from 20 s (bands at 67 k-points) to 39 s (bands at 126 k-points) on 16 vCPUs, summing to 87 s.", "r²SCAN+SOC single point with band energies (57 atoms, 24 k-points, with a search for the band edges over many further k-points): 79 s on 16 vCPUs (AMD EPYC).", "Together these used 75 vCPU-minutes.", "Of these, the runs added for a study of the band edges with spin–orbit coupling (methods run: r²SCAN, r²SCAN+SOC) used 53 vCPU-minutes.", "A calculation may also rest on runs that weren't added for it."]}}